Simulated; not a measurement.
{"material": "amorphous Si₆₇Al₂₃Zr₁₀ oxynitride with 25% N", "family": "silicate glasses and oxynitrides", "design": {"base": "Si", "second": "Zr", "second_percent": 10, "third": "Al", "third_percent": 23, "fourth": null, "fourth_percent": 0, "nitrogen": 25}, "nominal_atomic_percent": {"Al": 8.6, "N": 15.66, "O": 46.97, "Si": 25.04, "Zr": 3.74}, "method": "One cell of this glass, which learned potentials quenched from the melt and DFT then relaxed. One cell's values scatter about the glass's. Springs kept the hot anions from pairing. So fast a quench leaves more disorder than a real glass has, and the composition may really crystallise or unmix. VASP then calculated the cells in r²SCAN+rVV10 at one k-point, without spin. A cell counts as relaxed if no force is over 0.15 eV/Å. A learned potential proposes how the ions follow a strain or a field, and directions in which it slides are pinned. That can leave one cell's modulus a fifth too high. The moduli are Voigt's averages, an upper bound. Neighbours are counted within 1.32 times the cation's usual distance to its three nearest anions, and their means are over the cations. The mean bond length averages each kind of bond's median. The formation energy is from the elements' crystals and molecules, whose runs had their own cutoff and k-meshes, with no correction. The electrons' responses are plain r²SCAN's. The spectrum is of independent electrons on a finer mesh, with the empty bands raised by HSE06's shift. Tauc's line is fitted where α is 30,000 to 200,000 per cm, and no gap is given where it ends well below the cells' lowest transitions. The index is at 633 nm, from ε∞ in a finite field, with that spectrum's dispersion.", "check_against_measurements": {"summary": "Against measurements on dense films and bulk glasses of oxides and oxynitrides, this method's mean error, and its root-mean-square error in a change, were: density 1% low and 5% (45 cases); Young's modulus 18% low and 21% (29 cases); index 1% high and 3% (34 cases); dielectric constant κ 3% low and 37% (76 cases); Tauc gap 13% low and 23% (31 cases, and 1 with no value). Over amorphous materials of all sorts, they were 1% high and 2% for 50 bond lengths, and 1% high and 13% for 53 coordination numbers. No formation energy or thermal conductivity was compared.", "properties": {"density": {"bar": "met", "least_change_taken_as_resolved": "12%"}, "Young's modulus": {"bar": "missed, with an error in a change of 21% (23% among films), against a bar of 11% and 64% for predicting no change", "least_change_taken_as_resolved": "26%"}, "refractive index": {"bar": "missed, with an error in a change of 4.1% among films, against a bar of 3.5% and 19% for predicting no change", "least_change_taken_as_resolved": "7%"}, "dielectric constant κ": {"bar": "missed, with an error in a change of 37% (45% among films), against a bar of 15% and 90% for predicting no change", "least_change_taken_as_resolved": "57%"}, "Tauc gap": {"bar": "missed, with an error in a change of 23%, against a bar of 9% and 39% for predicting no change", "least_change_taken_as_resolved": "26%"}, "mean bond length": {"bar": "missed, with an error in a change of 2.7% among films, against a bar of 2% and 22% for predicting no change", "least_change_taken_as_resolved": "4%"}, "mean coordination number": {"bar": "missed, with an error in a change of 13% (15% among films), against a bar of 10% and 69% for predicting no change", "least_change_taken_as_resolved": "17%"}}}, "atoms_in_the_cell": {"Al": 8, "N": 16, "O": 46, "Si": 25, "Zr": 4}, "density_g_per_cm3": 3.009, "youngs_modulus_gpa": 137.038, "mean_coordination": 4.324, "mean_bond_length_angstrom": 1.784, "formation_energy_ev_per_atom": -2.515, "static_dielectric_constant": 7.246, "refractive_index": 1.753, "tauc_gap_ev": 3.889, "bulk_modulus_gpa": 93.605, "shear_modulus_gpa": 54.554, "electronic_dielectric_constant": 3.0, "hse06_gap_between_levels_at_gamma_ev": 3.861, "failures": [], "structure_from_the_learned_potential": {"cubic_cell_side_angstrom": 10.762, "positions_angstrom": {"Al": [[0.026, 0.136, 5.769], [3.557, 4.294, 4.551], [5.144, 10.539, 7.385], [1.884, 8.579, 6.762], [7.194, 8.5, 3.672], [2.456, 6.227, 2.515], [4.459, 0.842, 1.932], [0.559, 1.138, 10.178]], "N": [[3.424, 2.349, 1.265], [0.747, 0.985, 4.208], [7.609, 5.202, 4.153], [4.364, 4.675, 0.189], [2.878, 8.641, 5.02], [4.587, 7.69, 0.208], [10.026, 5.174, 10.193], [0.884, 1.093, 1.283], [3.856, 7.325, 2.756], [5.317, 6.328, 8.933], [2.821, 7.208, 7.602], [1.472, 3.614, 0.264], [5.931, 5.858, 6.553], [10.365, 7.817, 10.59], [5.749, 7.499, 4.712], [0.387, 9.05, 5.545]], "O": [[8.637, 7.77, 4.472], [0.419, 8.345, 8.01], [5.095, 10.196, 9.203], [8.122, 2.097, 7.308], [6.845, 1.255, 9.287], [2.646, 9.836, 7.828], [1.15, 3.27, 2.907], [2.527, 3.058, 5.072], [0.667, 9.488, 2.825], [2.21, 1.504, 9.197], [7.472, 8.224, 6.749], [10.302, 2.406, 9.579], [3.513, 5.964, 4.975], [8.011, 3.67, 9.43], [1.123, 0.956, 6.885], [3.648, 4.521, 7.808], [10.686, 3.438, 5.227], [5.866, 3.514, 8.136], [9.355, 0.51, 2.646], [5.788, 3.631, 2.171], [4.064, 9.907, 1.929], [1.9, 5.238, 9.318], [5.729, 0.85, 0.764], [0.152, 10.327, 9.706], [7.831, 7.022, 0.013], [6.634, 0.142, 6.607], [1.351, 6.141, 1.127], [8.968, 0.79, 5.222], [9.866, 4.186, 7.659], [7.235, 9.646, 10.613], [1.22, 7.207, 3.425], [3.36, 4.63, 2.753], [9.728, 6.082, 2.772], [3.963, 1.092, 7.232], [7.442, 2.148, 3.689], [2.137, 8.571, 10.076], [9.872, 5.948, 5.605], [5.013, 8.731, 7.125], [9.293, 10.271, 7.151], [8.663, 8.609, 1.968], [4.88, 1.598, 3.485], [9.007, 6.911, 8.337], [5.361, 3.983, 4.651], [7.187, 10.223, 3.796], [1.308, 5.117, 6.714], [6.296, 8.305, 2.01]], "Si": [[9.613, 3.792, 9.219], [4.579, 8.405, 1.732], [1.693, 2.543, 1.562], [1.385, 8.675, 4.212], [8.94, 6.152, 4.188], [3.973, 7.467, 4.445], [8.15, 0.587, 6.688], [0.237, 0.392, 2.698], [10.587, 4.623, 6.309], [0.604, 8.801, 9.595], [9.252, 6.731, 9.899], [7.528, 8.409, 0.834], [8.188, 0.698, 3.749], [5.289, 5.034, 7.87], [6.234, 5.525, 4.919], [6.035, 7.632, 6.469], [4.283, 3.814, 1.624], [5.975, 2.764, 3.541], [7.186, 2.628, 8.53], [4.946, 6.159, 10.493], [2.466, 0.702, 7.711], [1.107, 2.625, 4.428], [2.392, 5.663, 7.753], [0.884, 5.158, 10.672], [6.208, 0.101, 10.222]], "Zr": [[3.835, 8.33, 9.017], [3.043, 3.362, 9.795], [9.444, 8.135, 6.766], [10.49, 7.674, 1.899]]}}, "structure_relaxed_by_dft": {"cubic_cell_side_angstrom": 10.737, "positions_angstrom": {"Al": [[0.01, 0.129, 5.766], [3.555, 4.28, 4.545], [5.118, 10.522, 7.365], [1.876, 8.563, 6.741], [7.22, 8.484, 3.617], [2.448, 6.202, 2.517], [4.458, 0.843, 1.936], [0.555, 1.136, 10.158]], "N": [[3.44, 2.341, 1.249], [0.748, 0.967, 4.2], [7.597, 5.171, 4.143], [4.361, 4.668, 0.175], [2.882, 8.635, 5.007], [4.593, 7.695, 0.196], [9.998, 5.162, 10.19], [0.899, 1.084, 1.276], [3.841, 7.308, 2.74], [5.276, 6.326, 8.898], [2.815, 7.198, 7.575], [1.48, 3.602, 0.257], [5.921, 5.854, 6.531], [10.299, 7.82, 10.569], [5.757, 7.477, 4.683], [0.383, 9.023, 5.528]], "O": [[8.624, 7.738, 4.482], [0.412, 8.312, 7.992], [5.085, 10.179, 9.184], [8.103, 2.104, 7.283], [6.826, 1.268, 9.278], [2.636, 9.82, 7.815], [1.158, 3.257, 2.902], [2.524, 3.046, 5.073], [0.663, 9.456, 2.808], [2.191, 1.504, 9.184], [7.45, 8.233, 6.759], [10.247, 2.388, 9.586], [3.505, 5.953, 4.954], [7.973, 3.682, 9.412], [1.102, 0.97, 6.871], [3.634, 4.507, 7.788], [10.656, 3.412, 5.222], [5.84, 3.505, 8.103], [9.335, 0.497, 2.623], [5.802, 3.633, 2.155], [4.01, 9.898, 1.923], [1.887, 5.217, 9.289], [5.758, 0.802, 0.8], [0.153, 10.305, 9.67], [7.784, 6.983, 0.021], [6.612, 0.153, 6.598], [1.355, 6.139, 1.119], [8.949, 0.78, 5.204], [9.849, 4.165, 7.659], [7.264, 9.617, 10.561], [1.22, 7.179, 3.431], [3.365, 4.616, 2.744], [9.722, 6.055, 2.77], [3.946, 1.109, 7.229], [7.444, 2.157, 3.683], [2.124, 8.526, 10.071], [9.855, 5.921, 5.601], [4.984, 8.722, 7.088], [9.284, 10.253, 7.136], [8.601, 8.543, 2.016], [4.877, 1.614, 3.48], [8.979, 6.868, 8.314], [5.354, 3.984, 4.641], [7.168, 10.205, 3.788], [1.31, 5.097, 6.689], [6.256, 8.316, 1.994]], "Si": [[9.579, 3.782, 9.22], [4.543, 8.402, 1.72], [1.709, 2.536, 1.553], [1.388, 8.658, 4.203], [8.927, 6.12, 4.187], [3.974, 7.458, 4.426], [8.133, 0.587, 6.672], [0.243, 0.392, 2.684], [10.563, 4.597, 6.306], [0.593, 8.775, 9.576], [9.211, 6.705, 9.882], [7.496, 8.381, 0.83], [8.173, 0.702, 3.729], [5.274, 5.029, 7.838], [6.226, 5.538, 4.896], [6.023, 7.628, 6.451], [4.293, 3.807, 1.609], [5.978, 2.78, 3.536], [7.164, 2.632, 8.505], [4.948, 6.157, 10.469], [2.445, 0.709, 7.698], [1.108, 2.605, 4.423], [2.381, 5.656, 7.732], [0.882, 5.134, 10.656], [6.214, 0.093, 10.203]], "Zr": [[3.823, 8.308, 8.997], [3.053, 3.36, 9.743], [9.416, 8.101, 6.749], [10.474, 7.644, 1.902]]}}, "run_times": ["melt and quench on the learned potential PET-MAD-S 1.6 (with VASP's single points, to correct its pressure), 6 runs (96 to 102 atoms): 2,945 to 8,574 s each on 4 vCPUs (Intel Xeon).", "r²SCAN+rVV10 relaxation in VASP, 6 runs (96 to 102 atoms): 221 to 475 s each on 16 vCPUs (AMD EPYC).", "r²SCAN response to a field in VASP, 4 runs (99 atoms): 1,698 to 2,123 s each on 16 vCPUs (AMD EPYC).", "r²SCAN+rVV10 force constants in VASP, 4 runs (99 atoms): 383 to 577 s each on 16 vCPUs (AMD EPYC).", "r²SCAN+rVV10 elastic constants in VASP, 6 runs (96 to 102 atoms): 734 to 3,892 s each on 16 vCPUs (AMD EPYC, Intel Xeon).", "HSE06 levels in VASP, 4 runs (99 atoms): 117 to 168 s each on 16 vCPUs (AMD EPYC, Intel Xeon).", "r²SCAN optical spectrum in VASP, 4 runs (99 atoms): 406 to 756 s each on 16 vCPUs (AMD EPYC).", "r²SCAN response to a field in VASP (again, by damped steps, as the Born charges had missed their sum rule) (99 atoms): 1,670 s on 16 vCPUs (AMD EPYC)."]}